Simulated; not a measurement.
{"formula": "MgNi", "space_group": "P6_3/mmc", "property": "optical response and colour of a metal", "method": {"name": "r²SCAN", "program": "dft", "known_error": "In our tests on 21 metals, its reflectance near 633 nm missed the measured one by 4 percentage points in the median, but by 19 to 28 in copper, TiN and AuAl₂, and in an earlier test by 38 in VN."}, "notes": ["The spectrum is that of independent particles, without local fields or spin–orbit coupling. The free electrons' damping isn't calculated, but taken as 0.1 eV. The transitions between bands are smeared by 0.1 eV, and their lifetimes, which would smooth peaks and dips, are left out.", "A reflectance is a flat surface's at normal incidence, and the colour is that of its mirror reflection in daylight. They and ε are means over polarisations. The film is free-standing and has that mean ε, and the sunlight is AM1.5G. The sphere is far smaller than the wavelength, and a value for a range is a mean over photon energy. The dip is the lowest clear local minimum from 390 to 750 nm, and its place is only rough.", "The lowest plasmon is taken as the first energy at which ε₁ rises through zero with an ε₂ under 2, or under 5 if that zero is sharp. The strongest peak of energy loss can lie far higher. Over 8 eV ε₁ often grazes zero, so the plasmon can be many eV wide, and another zero could have counted. Its energy hasn't been tested against measurement."], "values": {"unscreened_plasma_energy_of_free_electrons_eV": 3.78, "least_unscreened_plasma_energy_over_polarisations_eV": 3.53, "polarisation_of_plasmon_and_onset": "none, as they are those of the mean ε", "lowest_plasmon_eV": 12.1, "interband_onset_eV": null, "reflectance_percent": {"450 nm": 43, "550 nm": 59, "633 nm": 68, "650 nm": 69}, "permittivity_at_633_nm": {"ε1": -9.8, "ε2": 15}, "dip_in_reflectance": {"wavelength_nm": 460, "reflectance_percent": 42}, "interband_ε2": {"0.5 eV": 93, "0.75 eV": 42, "1 eV": 30, "1.25 eV": 27, "1.5 eV": 26, "2 eV": 14, "3 eV": 12, "5 eV": 4.3}, "plasmonic_quality_−ε1/ε2_at_633_nm": 0.66, "colour_CIELAB": {"L*": 81, "a*": 3, "b*": 16, "C*": 16}, "sunlight_absorbed_by_an_opaque_piece_percent": 36, "daylight_through_a_10_nm_film_percent": 33, "width_of_hyperbolic_range_eV": 0.0, "absorption_of_a_small_sphere_in_water_um2_per_um3": {"400 to 700 nm": 21, "700 to 1350 nm": 4.7}, "mean_interband_ε2_from_800_to_2500_nm": 38}, "structure": {"cell": {"a": 4.986, "c": 7.948}, "sites": [["Mg", "2a", 0, 0, 0], ["Mg", "4f", "1/3", "2/3", 0.0716], ["Ni", "6h", 0.8242, 0.6484, 0.25]], "relaxed_in": "r²SCAN", "starting_structure": "a calculated one from the Alexandria database"}, "ground_state": {"method": "r²SCAN", "program": "dft", "energy_above_hull_meV_per_atom": 47, "magnetic_order": "none"}, "notes_on_the_results": {"notes": ["The free electrons' plasma energy is 3.78 eV (3.9 across c and 3.5 along c). The mean ε₁ first rises through zero at 2.74 eV, but with an ε₂ of 10 that is too damped to count as a plasmon. The lowest zero that is sharp, or has little loss, is the plasmon at 12.10 eV.", "Up to 8 eV, the mean ε₂ of the transitions between bands has a local peak of 18 at 3.2 eV. It is already over 1 at 0.3 eV, the lowest energy that is looked at, so no onset is given. A clear window, in which it stays under 1 just above the plasmon, is looked for only where the plasmon lies under 5 eV.", "At 633 nm, by axis, ε is −12 + 11i across c and −5.0 + 24i along c. Depending on the polarisation, it reflects 72% across c and 60% along c, a contrast of 12 points.", "Between 0.5 and 5 eV, a small sphere of it in water absorbs with its most prominent peak at 2.44 eV, where its cross-section for each volume is 29 μm² per μm³ and ε is −2.2 + 7.1i for the polarisation that absorbs most. By 5 eV that cross-section has risen further, to 124. The sphere's plasmon needs ε₁ near −3.5 and a small ε₂.", "From 1.13 eV to 1.63 eV, ε₁ is negative for one polarisation and positive for another, and that is the widest of several such stretches. But to count as hyperbolic it has to be larger in size than ε₂ in both, and no such range is 0.05 eV wide. Within that stretch it comes nearest at 1.28 eV, where ε is −20 + 31i across c and 8.3 + 20i along c.", "The remaining notes are on the crystal's structure and ground state.", "Another structure of this formula, one built by analogy with a form of MgCo, in space group Fd-3m, lies 40 meV per atom below the crystal."]}, "run_times": {"this_property": ["r²SCAN single point with independent-particle optics (12 atoms, 486 k-points, 170 bands, k·p interpolation between the k-points): 3.8 min on 4 vCPUs (Intel Xeon)."]}}